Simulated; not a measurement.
{"formula": "TiFeCoGa", "space_group": "F-43m", "property": "surface energy and work function", "of": {"face": "(1 1 0)", "termination": "TiFeCoGa, with TiFeCoGa at 2.04 Å beneath it as cut"}, "method": {"name": "r²SCAN on a slab", "program": "dft", "known_error": "In our r²SCAN tests, work functions were 0.2 eV too low on average and up to 0.7 (37 faces of 16 crystals), and five elements' mean surface energies within 21% of measurement; compounds' are untested."}, "notes": ["The slab has no spin, so any moment that Fe or Co would take up at the face is left out.", "The surface stress is rough: in our test on one face of a metal, it went from 0.8 to 1.9 N/m with the mesh and the thickness.", "The cut breaks 17.1 Fe–Co (2.88 Å), 17.1 Ti–Ga (2.88 Å), 8.5 Co–Ga (2.49 Å), 8.5 Fe–Ga (2.49 Å), 8.5 Ti–Co (2.49 Å) and 8.5 Ti–Fe (2.49 Å) bonds per nm², for the two new faces together.", "The slab is bare and stoichiometric. A learned potential (PET-OMat) chose its cut and starting positions, from which r²SCAN relaxed it. A reconstruction may have been missed, and no other thickness was tried.", "The remaining notes are on the crystal's structure and ground state.", "r²SCAN puts the magnetic metals Cr, Fe and Co too low in energy beside many of their compounds, so one that has been made can seem unstable, most of all where that element is among its competing phases.", "In an intermetallic compound, boride, carbide or silicide of a transition metal, the gap in r²SCAN can be too wide as well as too narrow."], "structure": {"cell": {"a": 5.758}, "sites": [["Ti", "4a", 0, 0, 0], ["Fe", "4c", 0.25, 0.25, 0.25], ["Co", "4d", 0.75, 0.75, 0.75], ["Ga", "4b", 0.5, 0.5, 0.5]], "relaxed_in": "r²SCAN", "starting_structure": "a calculated one from the Materials Project", "slab": {"atoms": 28, "thickness_A": 14.2, "surface_cell": {"a": 4.07, "b": 5.76, "gamma": 90.0}}}, "values": {"surface_energy_J_per_m2": 2.7, "work_function_eV": 4.51, "tensile_surface_stress_averaged_over_directions_N_per_m": 3.0, "outer_atoms_move_out_from_slab_middle_A": {"Ti": -0.01, "Fe": -0.11, "Co": -0.12, "Ga": 0.14}}, "ground_state": {"method": "r²SCAN", "program": "dft", "energy_above_hull_meV_per_atom": 43, "magnetic_order": "none"}, "run_times": {"this_property": ["The learned potential PET-OMat, first guess at the structure, which DFT may not use (4 atoms): 8 s on 4 vCPUs (Intel Xeon).", "The learned potential PET-OMat, screening and relaxations of candidate slabs, 4 runs (at most 112 atoms): from 15 s (1 face) to 1.7 min (7 faces) on 16 vCPUs, summing to 2.8 min.", "r²SCAN relaxation in a fixed cell, 3 runs (cell with vacuum): from 25 s (20 atoms, 81 k-points, 7 steps) to 30 s (20 atoms, 81 k-points, 6 steps) on 16 vCPUs (AMD EPYC), summing to 81 s.", "r²SCAN single point, 3 runs (cell with vacuum): from 16 s (20 atoms, 196 k-points) to 45 s (28 atoms, 140 k-points) on 16 vCPUs (AMD EPYC), summing to 92 s.", "r²SCAN single point, 3 runs (4 atoms): from 58 s (4,508 k-points) to 2.6 min (4,480 k-points) on 4 vCPUs, summing to 4.8 min.", "Together these used 1.9 vCPU-hours.", "These runs were for 3 cuts of its faces together."]}}